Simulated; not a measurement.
{"formula": "Sr2CaTeO6", "space_group": "Fm-3m", "property": "band gap", "method": {"name": "HSE06, without phonons or spin–orbit coupling, but for the values that name the coupling", "program": "dft", "known_error": "In our tests on crystals other than halides to which it gave 4 to 6 eV, HSE06 missed 14 measured band gaps by 0.4 eV on average, nearly always too narrow, and 28 edges of absorption by as much, either way."}, "notes": ["The change that spin–orbit coupling makes to the gap is from HSE06 made self-consistent with it."], "structure": {"cell": {"a": 8.251}, "sites": [["Sr", "8c", 0.25, 0.25, 0.25], ["Ca", "4a", 0, 0, 0], ["Te", "4b", 0.5, 0.5, 0.5], ["O", "24e", 0.2684, 0, 0]], "relaxed_in": "r²SCAN", "starting_structure": "a calculated one from the Open Quantum Materials Database"}, "values": {"band_gap_eV": 5.32, "gap_type": "direct", "valence_top_at": "Γ", "conduction_bottom_at": "Γ", "least_direct_gap_eV": 5.32, "band_gap_with_spin_orbit_eV": 5.32, "least_direct_gap_with_spin_orbit_eV": 5.32}, "measured": ["Measured on Sr2CaTeO6 (monoclinic double perovskite, P21/c): band gap 3.75 eV (ceramic, UV-vis diffuse reflectance)."], "ground_state": {"method": "r²SCAN", "program": "dft", "energy_above_hull_meV_per_atom": 45, "band_gap_eV": 4.32, "band_gap_with_spin_orbit_eV": 4.32, "magnetic_order": "none"}, "notes_on_the_results": {"notes": ["The remaining notes are on the crystal's structure and ground state.", "The crystal lies 45 meV per atom above another structure of this formula, a measured one (COD 1536761) in space group P2_1/c."]}, "run_times": {"this_property": ["HSE06 single point, 2 runs (10 atoms): 6 s (3×3×3 k-mesh) and 9 s (4×4×4 k-mesh) on 16 vCPUs (AMD EPYC).", "HSE06+SOC single point (10 atoms, 3×3×3 k-mesh): 18 s on 16 vCPUs (AMD EPYC).", "Together these used 8.8 vCPU-minutes."]}}